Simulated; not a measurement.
{"formula": "Mg2MnAu9", "space_group": "P4/mmm", "property": "magnetic ground state among collinear orders", "method": {"name": "r²SCAN", "program": "dft", "known_error": "On metals of V to Ni other than oxides and halides in our tests, it told rightly whether a magnet has a net moment or is an antiferromagnet in 82 of 96, made strong magnets' net moments 14% too large on average, and gave moments to 13 of 22 that have no magnetic order. Its competing phases and elements may have used any of our builds. Put on one zero, their energies agreed within 0.13 meV per atom in nine of ten, but about one magnetic run in fifty ended in another state."}, "notes": ["The moments are spins alone, and a site's is that within a sphere whose radius is about 0.4 of its atom's shortest bond.", "The values with spin–orbit coupling rest on a further run, with no atom moved and the spins started along c. All the others leave it out.", "Plain r²SCAN's moments in the antiferromagnetic metals that we tested were about right where the measured ones are large, but 1 to 2 μB too high where those are about 2 μB or less. Plain r²SCAN also gives moments, small or large, to many metals that have no magnetic order."], "caution": "Some of these results are doubtful; see the notes after them.", "structure": {"cell": {"a": 4.099, "c": 12.319}, "sites": [["Mg", "2g", 0, 0, 0.333], ["Mn", "1a", 0, 0, 0], ["Au", "1c", 0.5, 0.5, 0], ["Au", "2e", 0, 0.5, 0.5], ["Au", "2h", 0.5, 0.5, 0.3325], ["Au", "4i", 0, 0.5, 0.1651]], "relaxed_in": "r²SCAN", "starting_structure": "a calculated one from the Alexandria database"}, "values": {"magnetic_order": "antiferromagnetic", "kind_of_order_is_decided_in_this_method": true, "net_moment_μB_per_formula_unit": 0.0, "site_moments_μB": {"Mn": [4.4, -4.4]}, "with_spin_orbit": {"sizes_of_spin_moments_μB": {"Mn": 4.39}}, "without_it_on_the_same_k_points": {"sizes_of_spin_moments_μB": {"Mn": 4.39}}, "list_of_orders": [{"order": "the ground state's order (spins opposed in half of the Mn–Mn pairs at 4.10 Å and none at 12.32 Å)", "energy_meV_per_magnetic_atom": -13.2}, {"order": "spins opposed in half of the Mn–Mn pairs at 4.10 Å and all at 12.32 Å", "energy_meV_per_magnetic_atom": -0.7}, {"order": "parallel spins", "energy_meV_per_magnetic_atom": 0}, {"order": "spins opposed in none of the Mn–Mn pairs at 4.10 Å and all at 12.32 Å", "energy_meV_per_magnetic_atom": 23}, {"order": "spins opposed in all of the Mn–Mn pairs at 4.10 Å and none at 12.32 Å", "energy_meV_per_magnetic_atom": 37}]}, "ground_state": {"method": "r²SCAN", "program": "dft", "energy_above_hull_meV_per_atom": 30}, "notes_on_the_results": {"notes": ["By their coarse meshes of k-points, the list's energies can be several meV off.", "Spins are opposed in half of the Mn–Mn pairs at 4.10 Å and in all at 5.80 Å. The spins form alternating (100) layers, 4.1 Å apart.", "This is the lowest state found from six collinear starts. The list's distances and energies, per Mn, are from rougher runs with fewer k-points, on the structure relaxed from parallel spins. With the full k-points, and relaxed only where that promised a gain, this state lies 26 meV per Mn below parallel spins. Relaxing this order promised next to no gain, so its structure is the one to which the parallel start relaxed. The list leaves out further states, from +39 up."]}}